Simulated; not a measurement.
{"formula": "SbNS2F6", "space_group": "C2/m", "property": "effective masses", "method": {"name": "r²SCAN+rVV10 without spin–orbit coupling or phonons, as the bare bands' conductivity masses, averaged over each edge's carriers at 300 K", "program": "The DFT code and BoltzTraP2 26.3.1"}, "notes": ["A carrier's mass is the harmonic mean over directions.", "The distance to the next band is the least at one k-point, among the states within 0.1 eV of the edge.", "Values are capped at 50 mₑ. A heavier mass is only rough, and the interpolation's noise can make it far too light.", "Coordinates of k are in the reciprocal axes of the conventional cell.", "The remaining notes are on the crystal's structure and ground state.", "In a crystal of molecules, the gap in r²SCAN+rVV10 was typically 35 to 45% narrower than by G₀W₀ in our tests."], "structure": {"cell": {"a": 9.552, "b": 6.408, "c": 5.233, "beta": 90.51}, "sites": [["Sb", "2a", 0, 0, 0], ["N", "2d", 0, 0.5, 0.5], ["S", "4i", 0.3604, 0, 0.3705], ["F", "4i", 0.1092, 0, 0.7], ["F", "8j", 0.1181, 0.2087, 0.142]], "relaxed_in": "r²SCAN+rVV10", "starting_structure": "a calculated one from the Materials Project"}, "values": {"electron_mass_mₑ": 3.3, "electron_masses_by_direction_mₑ": {"at 7° from the normal to the bc plane": 1.7, "along b": 3.7, "at 7° from c": 27}, "electron_density_of_states_mass_mₑ": 10, "effective_density_of_conduction_states_at_300_K_per_cm3": 8.4e+20, "conduction_bottom_at": "zone-boundary point k = (0.5, 0.5, −0.5)", "distance_to_the_next_conduction_band_eV": 0.05, "hole_mass_mₑ": 4.0, "hole_masses_by_direction_mₑ": {"along b": 2.2, "at 9° from the normal to the bc plane": 3.5, "at 9° from c": "over 50"}, "hole_density_of_states_mass_mₑ": 6.3, "effective_density_of_valence_states_at_300_K_per_cm3": 4e+20, "valence_top_at": "zone-boundary point k = (1, 0, 0)", "distance_to_the_next_valence_band_eV": 0.04}, "ground_state": {"method": "r²SCAN+rVV10", "program": "dft", "energy_above_hull_meV_per_atom": 68, "magnetic_order": "none"}, "notes_on_the_results": {"notes": ["Holes, whose edge lies at the zone-boundary point k = (1, 0, 0): 2.25 mₑ along b, 3.48 at 9° from the normal to the bc plane and 53 at 9° from c, with a harmonic mean of 3.99. Their density-of-states mass, with all bands and valleys, is 6.31 mₑ. At the edge's own wavevector, the next band lies 0.20 eV lower. Among the states within 0.1 eV of the edge, that vertical distance falls to about 0.04 eV."], "on_the_method": {"known_error": "We have no test on crystals of molecules or on bands as narrow as its electrons' and holes', whose masses depend strongly on the functional, and whose real carriers often hop as small polarons."}}, "run_times": {"this_property": ["r²SCAN+rVV10 single point with band energies, 5 runs (10 atoms, 72 k-points): from 5 s (bands at 105 k-points) to 16 s (bands at 320 k-points) on 16 vCPUs (AMD EPYC), summing to 42 s.", "BoltzTraP2, band interpolation and Boltzmann transport (10 atoms, 4 bands, 641 irreducible k-points): 10 s on 4 vCPUs (AMD EPYC).", "Together these used 12 vCPU-minutes."]}}